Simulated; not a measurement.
{"formula": "B2S2O9", "space_group": "C2", "property": "spin–orbit splittings at the band edges", "method": {"name": "r²SCAN with spin–orbit coupling", "program": "dft", "known_error": "In our tests on 11 semiconductors with no atom heavier than tellurium, r²SCAN's split-off energies were typically 5% under the measured ones (in Carrier and Wei, arXiv:cond-mat/0403409), while its gaps are usually too narrow, and its spin splittings have had only one test against measurement (Sakano et al., arXiv:1205.3005)."}, "notes": ["The bands, and so the gap, were made self-consistent with spin–orbit coupling, with no atom moved.", "Coordinates of k are in the reciprocal axes of the conventional cell.", "The remaining notes are on the crystal's structure and ground state.", "The gap in r²SCAN+rVV10 is typically 20 to 30% too narrow, by our tests."], "structure": {"cell": {"a": 7.769, "b": 4.151, "c": 8.459, "beta": 95.16}, "sites": [["B", "4c", 0.0019, 0, 0.8536], ["S", "4c", 0.1679, 0.4986, 0.7291], ["O", "2a", 0, 0.8552, 0], ["O", "4c", 0.0361, 0.7659, 0.7253], ["O", "4c", 0.1321, 0.2671, 0.8615], ["O", "4c", 0.166, 0.1614, 0.208], ["O", "4c", 0.1685, 0.3501, 0.5798]], "relaxed_in": "r²SCAN+rVV10", "starting_structure": "a calculated one from the Materials Project"}, "values": {"r²SCAN_gap_without_the_coupling_eV": 7.76, "r²SCAN_gap_with_the_coupling_eV": 7.76, "valence_top_at": "near k = (1, 0.31, 0)", "conduction_bottom_at": "Γ", "valence_spin_splitting_meV": 7, "conduction_spin_splitting_meV": 0, "conduction_spin_splitting_coefficient_α_eV_Å": "under 0.05"}, "ground_state": {"method": "r²SCAN+rVV10", "program": "dft", "energy_above_hull_meV_per_atom": 0, "magnetic_order": "none"}, "notes_on_the_results": {"notes": ["Without the coupling, neither edge is a threefold level that lies clear of the other bands, so no split-off energy is given.", "Spins at the valence edge: the band's two branches lie 6.8 meV apart. The edge is a valley away from the k-points at which time reversal makes them meet, so it has no Rashba coefficient.", "Spins at the conduction edge: the band's two branches lie within 1 meV of each other. Near Γ they have no splitting that is linear in k, or one with a coefficient under 0.05 eV Å."]}, "run_times": {"this_property": ["r²SCAN single point, 2 runs (13 atoms): 6 s (72 k-points) and 14 s (300 k-points) on 4 vCPUs (AMD EPYC).", "r²SCAN single point with band energies (13 atoms, 72 k-points, bands at 118 k-points): 8 s on 16 vCPUs (Intel Xeon).", "r²SCAN single point with band energies, 2 runs (13 atoms, 72 k-points): 9 s (bands at 20 k-points) and 10 s (bands at 15 k-points) on 4 vCPUs (AMD EPYC).", "r²SCAN+SOC single point with band energies (13 atoms, 72 k-points, with a search for the band edges): 55 s on 16 vCPUs (AMD EPYC).", "Together these used 19 vCPU-minutes."]}}